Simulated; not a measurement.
{"formula": "CdAl4Sb4S", "space_group": "R3m", "property": "point defect", "of": {"defect": "Sb on S's site"}, "method": {"name": "DD-RSH-CAM supercell at one k-point, with the atoms held where r²SCAN+rVV10 left them after a search in PBEsol, and corrected for its size", "program": "VASP 6.6.1, with our DFT code for the band gap and the permittivities, and pydefect 0.10.1 for the correction"}, "notes": ["Charges from +1 to −1 were calculated, in a supercell of 70 atoms whose images lie 11.4 Å apart. There, at one mean-value k-point, away from Γ, VASP relaxed nine defect structures with PBEsol, and then, with r²SCAN+rVV10, the best at each charge that the defect held. A relaxation stops, often at its first step in the second functional, once it is predicted to gain under 4 meV more in the first or 8 meV in the second, and that gain is counted. One that runs out of steps may have up to 50 meV left. The size correction (after Kumagai and Oba) uses a static permittivity of 11.3.", "Only the nearest neighbours are listed, so longer bonds may be left out.", "A shallow level's depth isn't the hybrid's own, since the model takes its mass and permittivity from the study in r²SCAN.", "The remaining notes are on the crystal's structure and ground state.", "Without spin–orbit coupling, a narrow gap in r²SCAN+rVV10 of a compound of Sb, Te, Hg or Tl can be too wide as well as too narrow.", "With spin–orbit coupling a gap in r²SCAN+rVV10 is usually too narrow, so it needn't be nearer the real one than the gap without."], "caution": "Some of these results are doubtful; see the notes after them.", "structure": {"cell": {"a": 4.325, "c": 52.529}, "sites": [["Cd", "3a", 0, 0, 0], ["Al", "3a", 0, 0, 0.1961], ["Al", "3a", 0, 0, 0.3936], ["Al", "3a", 0, 0, 0.5973], ["Al", "3a", 0, 0, 0.7948], ["Sb", "3a", 0, 0, 0.1452], ["Sb", "3a", 0, 0, 0.5465], ["Sb", "3a", 0, 0, 0.744], ["Sb", "3a", 0, 0, 0.9475], ["S", "3a", 0, 0, 0.3504]], "relaxed_in": "r²SCAN+rVV10", "starting_structure": "a calculated one, made by putting other elements into a structure from the Materials Project or the Crystallography Open Database and relaxing it with the learned potential PET-OMat"}, "values": {"host_band_gap_eV": 1.46, "stable_charges": [0, -1], "transition_levels": [{"charges": "0/-1", "above_valence_band_eV": 0.05, "below_conduction_band_eV": 1.4, "kind": "shallow acceptor"}]}, "ground_state": {"method": "r²SCAN+rVV10", "program": "our DFT code", "energy_above_hull_meV_per_atom": 16, "magnetic_order": "none"}, "notes_on_the_results": {"notes": ["VASP then ran DD-RSH-CAM on two of the defect's structures and on the perfect cell, with the atoms held. Those are the states that were stable in r²SCAN or might become so, and the hybrid hasn't tested any other charge. The valence-band top is the perfect cell's highest level, moved by r²SCAN's step from its k-point to the true top, and the gap of 1.5 eV is DD-RSH-CAM's by our DFT code. These values leave out spin–orbit coupling, which narrows the ground state's gap by 0.20 eV. DD-RSH-CAM's share of exact exchange falls from 100% at short range to 11% at long range, which is the inverse of the crystal's electronic permittivity, and is half way between at 0.4 Å.", "As the Fermi level rises through the gap, the defect's charge goes from 0 to −1. (0/−1) is shallow: no deeper state of its hole was found, and a hydrogen-like model with a calculated band mass of 0.48 free-electron masses binds it by roughly 0.051 eV. No positive state was found to be stable in the gap.", "Counting from the valence-band top, the study from r²SCAN+rVV10's energies, in HSE06's gap of 1.3 eV, has (0/−1) shallow, about 0.051 eV from the valence-band top by a hydrogen-like model.", "At a charge of −1, it has 1 Al at 2.55 Å and 3 Cd at 2.74 Å, where S had 1 Al at 2.27 Å and 3 Cd at 2.65 Å.", "In DD-RSH-CAM some of the charge is in a band at a charge of 0, so that state is left out.", "These further numbers aren't settled. A state at a charge of 0 isn't counted, since some of the charge is in a band. If it is counted, then by DD-RSH-CAM's own states, at 0 and −1, (0/−1) lies 0.06 eV above the valence-band top. The energy of so spread a hole depends on the cell. At its one k-point, the perfect crystal's highest filled level lies 0.23 eV below the valence-band top, and the hole gains up to 0.16 eV by exchange with itself."], "on_the_method": {"known_error": "This sort of defect wasn't checked systematically, but donors' levels deeper than 0.1 eV were 0.4 eV from measured ones on average, and anion vacancies' 0.2 eV."}}, "run_times": {"this_property": ["Our DFT code, r²SCAN DFPT permittivity and Born charges with their ground state (10 atoms, 100 k-points, 200-point k-mesh for the density and further k-points of its own for the field's response): 58 s on 16 vCPUs (AMD EPYC).", "Our DFT code, RPA@r²SCAN dielectric matrix at one q-point with its ground state (10 atoms, 4 k-points, 1,183 empty bands, 150 eV screening cutoff): 23 s on 16 vCPUs (Intel Xeon).", "Our DFT code, DD-RSH-CAM single point (10 atoms, 64 k-points): 63 s on 16 vCPUs (Intel Xeon).", "Our DFT code, r²SCAN single point, 2 runs (10 atoms): 10 s (49 k-points) and 15 s (169 k-points) on 4 vCPUs (AMD EPYC).", "Our DFT code, r²SCAN single point with band energies, 2 runs (10 atoms, 49 k-points): 8 s (bands at 3 k-points) and 13 s (bands at 28 k-points) on 4 vCPUs (AMD EPYC).", "Our DFT code, HSE06 single point (10 atoms, 64 k-points): 55 s on 16 vCPUs (Intel Xeon).", "Our DFT code, r²SCAN single point with band energies (10 atoms, 100 k-points, bands at 4 k-points): 16 s on 4 vCPUs (Intel Xeon Platinum 8124M).", "Our DFT code, r²SCAN DFPT Γ-point phonons, permittivity and Born charges with their ground state (10 atoms, 100 k-points, 200-point k-mesh for the density and further k-points of its own for the field's response): 5.7 min on 4 vCPUs (Intel Xeon 6975P-C).", "pydefect, finite-size charge corrections, 9 runs: 2 to 4 s each on 4 vCPUs, summing to 26 s.", "Its runs, timed or not, include those on the perfect crystal, and the semilocal search for the defect's structures."]}}